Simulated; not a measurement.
{"formula": "CaYGaO4", "space_group": "Pnma", "property": "Seebeck coefficient against doping and temperature", "of": {"carriers": "holes"}, "method": {"name": "Boltzmann equation at a constant relaxation time, on r²SCAN's bands with spin–orbit coupling", "program": "The DFT code and BoltzTraP2 26.3.1", "known_error": "In our only tests with gaps over 1 eV in r²SCAN, on three oxides and TiCoSb, whose gaps reach 2.2 eV, it fell short of all 14 measured coefficients, typically by a third. Our checks add no k-points between the lines that a note describes, so a value can occasionally be off by several times what they show, above all where many bands cross near an edge, as in a supercell."}, "notes": ["Each mass is that of one parabolic band with as many holes and the same conductivity or Seebeck coefficient.", "The values without an axis are for grains of all orientations side by side.", "While one sign of carrier conducts, the coefficient depends on how the relaxation time changes with energy, and not on its length. The second set of values has scattering in proportion to the density of states, which in doped crystals missed measurements by more, nearly always falling short, and sometimes had the wrong sign.", "Doping only moves the Fermi level in the static crystal's bands, which is crude at 10²¹ per cm³. Phonon drag and polarons are left out, and whether the crystal can be so doped or so heated isn't calculated.", "The remaining notes are on the crystal's structure and ground state.", "The gap in r²SCAN is typically 20 to 30% too narrow, by our tests."], "caution": "Some of these results are doubtful; see the notes after them.", "values": {"net_doping_per_cm3": [1e+18, 1e+19, 1e+20, 1e+21], "seebeck_coefficient_microvolt_per_K": {"300 K": [730, 532, 334, 143], "600 K": [792, 593, 395, 198], "900 K": [829, 631, 432, 235]}, "seebeck_coefficient_with_scattering_by_density_of_states_microvolt_per_K": {"300 K": [685, 487, 292, 115], "600 K": [760, 561, 363, 167], "900 K": [798, 599, 401, 203]}, "seebeck_coefficient_by_axis_microvolt_per_K": {"a": {"300 K": [746, 547, 350, 155], "600 K": [802, 603, 405, 206], "900 K": [841, 642, 444, 247]}, "b": {"300 K": [731, 533, 335, 144], "600 K": [787, 589, 390, 192], "900 K": [818, 620, 421, 222]}, "c": {"300 K": [711, 513, 315, 124], "600 K": [798, 599, 402, 211], "900 K": [853, 655, 457, 263]}}, "conductivity_over_relaxation_time_1e18_per_ohm_m_s": {"300 K": [0.0091, 0.091, 0.9, 8.1], "600 K": [0.0065, 0.065, 0.64, 5.9], "900 K": [0.0046, 0.046, 0.46, 4.3]}, "conductivity_over_relaxation_time_by_axis_1e18_per_ohm_m_s": {"a": {"300 K": [0.0049, 0.049, 0.48, 4.7], "600 K": [0.0038, 0.038, 0.38, 3.6], "900 K": [0.0029, 0.029, 0.29, 2.7]}, "b": {"300 K": [0.018, 0.18, 1.7, 16], "600 K": [0.012, 0.12, 1.2, 11], "900 K": [0.0086, 0.086, 0.85, 7.9]}, "c": {"300 K": [0.0048, 0.048, 0.47, 3.8], "600 K": [0.0032, 0.032, 0.31, 2.9], "900 K": [0.0024, 0.024, 0.24, 2.3]}}, "fermi_level_below_the_valence_band_top_eV": {"300 K": [-0.16, -0.1, -0.04, 0.04], "600 K": [-0.37, -0.25, -0.13, 0.0], "900 K": [-0.61, -0.43, -0.25, -0.07]}, "conductivity_mass_in_electron_masses": {"300 K": [3.1, 3.1, 3.1, 3.5], "600 K": [4.3, 4.3, 4.4, 4.8], "900 K": [6.1, 6.1, 6.1, 6.6]}, "seebeck_mass_in_electron_masses": {"300 K": [6.3, 6.3, 6.2, 5.7], "600 K": [5.0, 5.0, 5.0, 4.7], "900 K": [4.5, 4.5, 4.5, 4.3]}, "highest_power_factor_over_relaxation_time_1e10_W_per_m_K2_s": {"300 K": 17, "600 K": 23, "900 K": 24}, "doping_at_that_power_factor_per_cm3": {"300 K": 7e+20, "600 K": 1e+21, "900 K": 1e+21}, "seebeck_coefficient_at_that_power_factor_microvolt_per_K": {"300 K": 177, "600 K": 198, "900 K": 235}, "gap_of_these_bands_eV": 4.3}, "structure": {"cell": {"a": 11.355, "b": 6.56, "c": 5.284}, "sites": [["Ca", "4a", 0, 0, 0], ["Y", "4c", 0.2221, 0.25, 0.497], ["Ga", "4c", 0.4032, 0.25, 0.941], ["O", "4c", 0.0525, 0.25, 0.7068], ["O", "4c", 0.3994, 0.25, 0.2826], ["O", "8d", 0.1699, 0.5323, 0.2713]], "relaxed_in": "r²SCAN", "starting_structure": "a calculated one from the Materials Cloud three-dimensional crystals database, as copied in the data set Massive Atomic Diversity"}, "ground_state": {"method": "r²SCAN", "program": "dft", "energy_above_hull_meV_per_atom": 0, "magnetic_order": "none"}, "notes_on_the_results": {"notes": ["The bands have a gap of 4.30 eV, against a gap of 4.31 eV without spin–orbit coupling.", "Within 0.3 eV of their top, the valence bands have maxima at Γ (one valley), at the zone-boundary point k = (0.5, 0, 0.5) (one valley, shared by 2 bands, 0.01 eV lower), at Γ (one valley, 0.03 eV lower), at a point near k = (0.5, 0.2, 0) (2 valleys, 0.09 eV lower) and further off at other points. Here k is in the reciprocal axes of the conventional cell. Valleys with a barrier of under 15 meV between them count as one. Where two bands cross, the interpolation can make the crossing look like a valley.", "The sums count the calculated bands' states within 1.2 eV of the band edges, with BoltzTraP2's limit on the Fermi function's argument (fd._FD_XMAX) set to 60. For the second set, our script finds the mean squared velocity at each energy in bins of 0.005 meV, on up to eight randomly shifted k-meshes.", "BoltzTraP2 interpolated the bands from 233 k-points that symmetry leaves distinct, and misses further points near the edges by about 2 meV. The crystal's lattice planes lie up to 11.4 Å apart, so each k-point near a band edge was put on a line of 12 across the zone, at right angles to those planes. As a check, the sums were repeated with lines of half as many, and with a Fourier series that is smoother from one line to the next, each time with other random shifts. That changes the given tables of Seebeck coefficients and conductivities by 4% or less, with a coefficient's size taken as at least 86 μV/K and at most 500.", "The highest power factor is sought among the dopings of 10¹⁷ to 10²¹ per cm³ that give the coefficient the carriers' own sign, and leave the Fermi level within 0.5 eV of the gap. At 600 and 900 K it is still rising at one of those limits."]}, "run_times": {"this_property": ["r²SCAN+SOC single point with band energies, 3 runs (28 atoms, 24 k-points): from 31 s (bands at 27 k-points) to 76 s (bands at 73 k-points) on 16 vCPUs (AMD EPYC), summing to 2.5 min.", "r²SCAN+SOC single point with band energies (28 atoms, 24 k-points, bands at 143 k-points): 8.5 min on 16 vCPUs (Intel Xeon).", "BoltzTraP2, band interpolation and Boltzmann transport, 3 runs (28 atoms, 26 bands): from 18 s (233 irreducible k-points) to 20 s (162 irreducible k-points) on 4 vCPUs (AMD EPYC), summing to 57 s.", "BoltzTraP2, band interpolation and search for valleys (28 atoms, 26 bands, 96 irreducible k-points): 3 s on 4 vCPUs (AMD EPYC).", "Together these used 3.0 vCPU-hours."]}}